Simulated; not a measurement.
{"formula": "VCr2Si", "space_group": "Ama2", "property": "magnetic moments under pressure", "method": {"name": "r²SCAN, from cells of slightly less and more volume with the shape and atoms relaxed, at 0 K", "program": "dft", "known_error": "In our tests of r²SCAN on three strongly magnetic metals, the net moment's fall with pressure was within 12% of the measured one in two of them, but three times too small in YFe₂, and in 29 crystals whose d ln m/d ln V was 1 or more, another meta-GGA found no magnetic order in half, and typically differed by a factor of two in the rest."}, "notes": ["The remaining notes are on the crystal's structure and ground state.", "r²SCAN puts the magnetic metals Cr, Fe and Co too low in energy beside many of their compounds, so one that has been made can seem unstable, most of all where that element is among its competing phases."], "caution": "Some of these results are doubtful; see the notes after them.", "values": {"log_moment_slope_with_log_volume": null, "hydrostatic_bulk_modulus_GPa": 183}, "structure": {"cell": {"a": 4.556, "b": 6.429, "c": 6.424}, "sites": [["V", "4b", 0.25, 0.1255, 0], ["Cr", "4a", 0, 0, 0.3731], ["Cr", "4b", 0.25, 0.3748, 0.2494], ["Si", "4b", 0.25, 0.2476, 0.6237]], "relaxed_in": "r²SCAN", "starting_structure": "a calculated one from the Open Quantum Materials Database"}, "ground_state": {"method": "r²SCAN", "program": "dft", "energy_above_hull_meV_per_atom": 23, "magnetic_order": "antiferromagnetic"}, "notes_on_the_results": {"notes": ["With 2% less and more volume (steps of 0.02 in ln V), and the shape and atoms relaxed, in the same magnetic order, the pressure changes by +4.11 and −3.23 GPa, which is a bulk modulus of 183 GPa. Each 1% of volume changes a by 0.32%, b by 0.35% and c by 0.33%.", "The integral of the spin density's size, which is 0.34 μB per atom, changes by −35.50% when squeezed and by +69.26% when stretched. Those make no single slope, as where the spin state changes. The squeezed side alone gives a d ln m/d ln V of 17.75 and the stretched side 34.63, and neither counts as a result.", "Its elastic constants give a hydrostatic bulk modulus of 197 GPa instead, so the modulus and any slopes are rough.", "The remaining notes are on the crystal's structure and ground state.", "The crystal lies 23 meV per atom above another structure of this formula, one built by analogy with a form of Mn₂VSi, in space group Fm-3m.", "DFT often gives a metal weak moments that the real one lacks, so this one's may not be real."]}, "run_times": {"this_property": ["r²SCAN relaxation in a fixed cell, 7 runs (16 atoms, 480 k-points, spin-polarised): from 1.7 min (4 steps) to 12 min (8 steps) on 16 vCPUs, summing to 41 min."]}}